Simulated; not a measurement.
{"formula": "CuGaS2", "space_group": "I-42d", "property": "how the gap and the moments change with volume and pressure", "method": {"name": "a calculation under pressure, starting from the crystal as relaxed in LAK", "program": "VASP 6.6.1", "run_in": "LAK", "as_run": ["VASP calculated the response to pressure, in LAK."], "in_general": "The crystal is held at 2% less and more volume, or 1% if its gap is narrow, with its shape and atoms relaxed, in the ground state's own method and magnetic order. The gap is that method's own, and not a hybrid's. No slope counts where the two sides differ widely, as when another band edge or spin state takes over. Our DFT code or VASP gives each cell's forces, stress, moments and levels. Our DFT code relaxes the atoms, and our own scripts do so for VASP, whose stress they correct for its cutoff. They also choose the cells and take differences."}, "values": {"gap's_slope_with_the_logarithm_of_the_volume_in_eV": -5.78, "gap's_slope_with_pressure_in_meV_per_GPa": 68.8, "least_direct_gap's_slope_with_the_logarithm_of_the_volume_in_eV": -5.78, "growth_of_the_moments_for_1%_more_volume_in_%": null, "bulk_modulus_under_hydrostatic_pressure_in_GPa": 84}, "structure": {"cell": {"a": 5.416, "c": 10.634}, "sites": [["Cu", "4a", 0, 0, 0], ["Ga", "4b", 0, 0, 0.5], ["S", "8d", 0.2551, 0.25, 0.125]], "relaxed_in": "LAK", "starting_structure": "a measured one from the Crystallography Open Database"}, "notes_on_the_results": {"notes": ["VASP calculated the response to pressure, in LAK.", "Under pressure: with 2% less and more volume (steps of 0.02 in ln V), and the shape and atoms relaxed, the pressure changes by +1.76 and −1.60 GPa, which is a bulk modulus of 83.9 GPa. Each 1% of volume changes a by 0.34% and c by 0.32%.", "The LAK gap changes by +117 meV when squeezed and by −114 meV when stretched, so dE/d ln V is −5.78 eV and dE/dP is 68.8 meV per GPa.", "The gap stays direct, so the least direct gap has the same slope."]}, "run_times": {"this_calculation": ["The learned potential PET-OMat, finite-difference Hessian to precondition DFT's relaxation, 7 runs (8 atoms): 8 to 9 s each on 4 vCPUs (AMD EPYC), summing to 57 s.", "VASP, LAK relaxation in a fixed cell, 7 runs (8 atoms, 245 k-points): from 2.2 min (1 step) to 5.3 min (2 steps) on 16 vCPUs, summing to 24 min.", "VASP, LAK single point with band energies, 3 runs (8 atoms, 75 k-points, bands at 40 k-points): 5.3 to 5.8 min each on 4 vCPUs (AMD EPYC), summing to 16 min.", "Together these used 7.5 vCPU-hours."]}}